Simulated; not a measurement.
{"formula": "Ag2BeCl4", "space_group": "I-42m", "property": "electric field gradients and quadrupole couplings", "method": {"name": "r²SCAN+rVV10", "program": "dft", "known_error": "In our tests on 74 crystals, 83 quadrupole couplings of various elements lay typically 10% from the measured ones, and within 25% four times in five, though small ones can be far off."}, "notes": ["The gradients are for atoms at rest. Vzz is the tensor's principal value of largest size. A coupling is the size of eQVzz/h, for the isotope's tabulated quadrupole moment Q (Stone, IAEA, INDC(NDS)-0833, 2021).", "The remaining notes are on the crystal's structure and ground state.", "r²SCAN+rVV10 puts Cu's and Ag's filled d levels too high, so such a compound's gap is typically 1 to 2 eV too narrow, and can close."], "caution": "The crystal's structure or ground state is in some doubt; see the notes after the results.", "values": {"sites": {"Ag": {"Vzz_1e21_V_per_m2": -5.89, "asymmetry": 0.57}, "Be": {"Vzz_1e21_V_per_m2": 0.0}, "Cl": {"Vzz_1e21_V_per_m2": -7.08, "asymmetry": 0.36, "Vzz_axis": "at 89° to its shortest bond (to Be)", "isotope": "35Cl", "quadrupole_coupling_size_MHz": 14.0, "highest_NQR_line_MHz": 7.15}}}, "structure": {"cell": {"a": 6.652, "c": 6.597}, "sites": [["Ag", "4c", 0, 0.5, 0], ["Be", "2a", 0, 0, 0], ["Cl", "8i", 0.1784, 0.1784, 0.1735]], "relaxed_in": "r²SCAN+rVV10", "starting_structure": "a calculated one from the Alexandria database"}, "ground_state": {"method": "r²SCAN+rVV10", "program": "dft", "energy_above_hull_meV_per_atom": 37, "magnetic_order": "none"}, "notes_on_the_results": {"notes": ["By Löwdin's projections, Cl's p orbital along the axis of Vzz holds 1.90 electrons, and the two across it 1.78 each on average. These counts move charge from anions to cations, so they compare only between sites with like neighbours, and to about 0.03 electron. In our tests an imbalance of under 0.2 electron followed the gradient poorly.", "At Be, Vzz is under 0.005 in size, and is counted as zero.", "The remaining notes are on the crystal's structure and ground state.", "The crystal's relaxation moved far from the starting structure.", "The crystal's strongest bonds, judged by their lengths, formed layers before its relaxation, and now form a three-dimensional network."]}, "run_times": {"this_property": ["r²SCAN+rVV10 single point with electric field gradients (7 atoms, 256 k-points): 18 s on 4 vCPUs (Intel Xeon).", "r²SCAN+rVV10 single point (7 atoms, 256 k-points): 19 s on 4 vCPUs (Intel Xeon).", "Together these used 2.5 vCPU-minutes."]}}